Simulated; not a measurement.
{"formula": "C16H12K2O6", "space_group": "P2_1/c", "property": "point defect", "of": {"defect": "F on O's site", "site": ["O", "4e", 0.0805, 0.6559, 0.3218]}, "method": {"name": "HSE06 supercell at one k-point, with the atoms held where r²SCAN+rVV10 left them after a search in PBEsol, and corrected for its size", "program": "VASP 6.6.1, with our DFT code for the band gap and the permittivities, and pydefect 0.10.1 for the correction"}, "notes": ["Only the nearest neighbours are listed, so longer bonds may be left out.", "The remaining notes are on the crystal's structure and ground state.", "The gap in r²SCAN+rVV10 is typically 20 to 30% too narrow, by our tests."], "caution": "Some of these results are doubtful; see the notes after them.", "values": {"host_band_gap_eV": 4.7, "stable_charges": [1, 0], "transition_levels": [{"charges": "+1/0", "above_valence_band_eV": 2.84, "below_conduction_band_eV": 1.87}]}, "structure": {"cell": {"a": 18.119, "b": 3.916, "c": 11.206, "beta": 108.36}, "sites": [["K", "4e", 0.0613, 0.1816, 0.1496], ["H", "4e", 0.1917, 0.7118, 0.2439], ["H", "4e", 0.2321, 0.1177, 0.6132], ["H", "4e", 0.3221, 0.5962, 0.7471], ["H", "4e", 0.362, 0.1891, 0.1178], ["H", "4e", 0.4356, 0.6427, 0.5472], ["H", "4e", 0.492, 0.2308, 0.1055], ["C", "4e", 0.1225, 0.7137, 0.9236], ["C", "4e", 0.2022, 0.5956, 0.9281], ["C", "4e", 0.2288, 0.6548, 0.8255], ["C", "4e", 0.2515, 0.0712, 0.5326], ["C", "4e", 0.3015, 0.5457, 0.8263], ["C", "4e", 0.3249, 0.1822, 0.5353], ["C", "4e", 0.3492, 0.1301, 0.4304], ["C", "4e", 0.4678, 0.068, 0.0228], ["O", "4e", 0.0805, 0.6559, 0.3218], ["O", "4e", 0.1012, 0.674, 0.0197], ["O", "4e", 0.4186, 0.2395, 0.4211]], "relaxed_in": "r²SCAN+rVV10", "starting_structure": "a measured one from the Crystallography Open Database"}, "ground_state": {"method": "r²SCAN+rVV10", "program": "our DFT code", "energy_above_hull_meV_per_atom": 178, "magnetic_order": "none"}, "notes_on_the_results": {"notes": ["Charges from +1 to −1 were calculated, in a supercell of 216 atoms whose images lie 11.2 Å apart. There, at one mean-value k-point, away from Γ, VASP relaxed twelve defect structures with PBEsol, and then, with r²SCAN+rVV10, the best at each charge that the defect held. A relaxation stops, often at its first step in the second functional, once it is predicted to gain under 4 meV more in the first or 8 meV in the second, and that gain is counted. One that runs out of steps may have up to 50 meV left. The size correction (after Kumagai and Oba) uses a static permittivity of 3.1 to 4.4 by axis. Of three sites it is on the one that is lowest at a charge of +1, by 0.03 and 3.05 eV in PBEsol. Its other charges were started only there, and on another site its levels may differ.", "VASP then ran HSE06 on three of the defect's structures and on the perfect cell, with the atoms held. Those are the states that were stable in r²SCAN or might become so, and the hybrid hasn't tested any other charge. The valence-band top is the perfect cell's highest level, moved by r²SCAN's step from its k-point to the true top, and the gap of 4.7 eV is HSE06's by our DFT code.", "As the Fermi level rises through the gap, the defect's charge goes from +1 to 0. (+1/0) lies 2.84 eV above the valence-band top and 1.87 eV below the conduction-band bottom. No negative state was found to be stable in the gap (though the crossing (0/−1) lies only 0.34 eV inside the conduction band).", "Counting from the valence-band top, the study from r²SCAN+rVV10's energies, in the same gap, has (+1/0) at 2.68 eV; (0/−1) at 4.68 eV.", "At a charge of +1, it has 1 C at 1.40 Å, where O had 1 C at 1.26 Å. At a charge of 0, with one unpaired electron and 75% of the atoms' spin on four C and one O, it has 1 C at 1.47 Å, where O had 1 C at 1.26 Å.", "At a charge of −1, HSE06 leaves a force of 1.8 eV/Å, net of any in the perfect cell, on an atom of a localised state that misses being stable by 0.34 eV, so that state might gain up to some tenths of an eV by relaxing.", "HSE06 often makes so wide a gap too narrow, by a few tenths of an eV or, in the widest, by over 2 eV, so levels may lie further from one edge or both than is given, and one just inside the true gap may be missed."], "on_the_method": {"known_error": "Twenty donors' levels were 0.13 eV from measured ones on average, but the eight deeper than 0.1 eV were 0.3 off and the worst 1.2."}}, "run_times": {"this_property": ["Our DFT code, r²SCAN single point, 2 runs (72 atoms): 9 s (18 k-points) and 20 s (60 k-points) on 16 vCPUs (AMD EPYC).", "Our DFT code, r²SCAN single point with band energies, 3 runs (72 atoms): from 15 s (18 k-points, bands at 11 k-points) to 22 s (18 k-points, bands at 37 k-points) on 16 vCPUs (AMD EPYC), summing to 52 s.", "Our DFT code, HSE06 single point with band energies (72 atoms, 10 k-points, bands at 1 k-point): 3.0 min on 32 vCPUs (AMD EPYC).", "Our DFT code, r²SCAN DFPT Γ-point phonons, permittivity and Born charges with their ground state (72 atoms, 18 k-points, further k-points of its own for the field's response): 4.6 min on 16 vCPUs (AMD EPYC).", "pydefect, finite-size charge corrections, 13 runs: 3 to 5 s each on 4 vCPUs (AMD EPYC), summing to 52 s.", "Its runs, timed or not, include those on the perfect crystal, and the semilocal search for the defect's structures."]}}